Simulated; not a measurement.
{"formula": "Tl2V8O21", "space_group": "C2/m", "property": "effective masses", "method": {"name": "r²SCAN without spin–orbit coupling or phonons, as the bare bands' conductivity masses, averaged over each edge's carriers at 300 K", "program": "The DFT code and BoltzTraP2 26.3.1", "known_error": "We have no test on bands as narrow as its holes', whose masses depend strongly on the functional, and whose real carriers often hop as small polarons, while in our tests the electrons' masses of 12 semiconductors were 8% off HSE06's."}, "notes": ["A carrier's mass is the harmonic mean over directions.", "The distance to the next band is the least at one k-point, among the states within 0.1 eV of the edge.", "Values are capped at 50 mₑ. A heavier mass is only rough, and the interpolation's noise can make it far too light.", "Coordinates of k are in the reciprocal axes of the conventional cell.", "The remaining notes are on the crystal's structure and ground state.", "The gap in r²SCAN is typically 20 to 30% too narrow, by our tests."], "structure": {"cell": {"a": 15.276, "b": 3.547, "c": 14.994, "beta": 90.26}, "sites": [["Tl", "4i", 0.4738, 0, 0.6869], ["V", "4i", 0.0912, 0, 0.927], ["V", "4i", 0.1702, 0, 0.5246], ["V", "4i", 0.1915, 0, 0.732], ["V", "4i", 0.3114, 0, 0.9273], ["O", "2a", 0, 0, 0], ["O", "4i", 0.0485, 0, 0.8291], ["O", "4i", 0.0951, 0, 0.45], ["O", "4i", 0.1173, 0, 0.6267], ["O", "4i", 0.1941, 0, 0.034], ["O", "4i", 0.2153, 0, 0.8601], ["O", "4i", 0.2858, 0, 0.6882], ["O", "4i", 0.2894, 0, 0.4701], ["O", "4i", 0.3358, 0, 0.2577], ["O", "4i", 0.3816, 0, 0.0472], ["O", "4i", 0.388, 0, 0.8568]], "relaxed_in": "r²SCAN", "starting_structure": "a calculated one from the Materials Project"}, "values": {"electron_mass_mₑ": 1.8, "electron_masses_by_direction_mₑ": {"along b": 0.63, "along a": 8.1, "along c": "over 50"}, "electron_density_of_states_mass_mₑ": 3.0, "effective_density_of_conduction_states_at_300_K_per_cm3": 1.3e+20, "conduction_bottom_at": "zone-boundary point k = (1, 0, −0.5)", "distance_to_the_next_conduction_band_eV": 0.32, "hole_mass_mₑ": 4.3, "hole_masses_by_direction_mₑ": {"along b": 1.6, "at 5° from the normal to the bc plane": 24, "at 5° from c": "over 50"}, "hole_density_of_states_mass_mₑ": 6.7, "effective_density_of_valence_states_at_300_K_per_cm3": 4.4e+20, "valence_top_at": "near k = (0.02, 0.47, 0.05)", "distance_to_the_next_valence_band_eV": 0.04}, "ground_state": {"method": "r²SCAN", "program": "dft", "energy_above_hull_meV_per_atom": 9, "magnetic_order": "none"}, "notes_on_the_results": {"notes": ["Electrons, whose edge lies at the zone-boundary point k = (1, 0, −0.5): 0.63 mₑ along b, 8.12 along a and 7400 along c, with a harmonic mean of 1.77. Their density-of-states mass, with all bands and valleys, is 3.02 mₑ. At the edge's own wavevector, the next band lies 0.36 eV higher. Among the states within 0.1 eV of the edge, that vertical distance falls to about 0.32 eV.", "Holes, whose edge lies at a point near k = (0.02, 0.47, 0.05): 1.57 mₑ along b, 23.6 at 5° from the normal to the bc plane and 88 at 5° from c, with a harmonic mean of 4.34. Their density-of-states mass, with all bands and valleys, is 6.71 mₑ. At the edge's own wavevector, the next band lies 0.10 eV lower. Among the states within 0.1 eV of the edge, that vertical distance falls to about 0.04 eV."]}, "run_times": {"this_property": ["r²SCAN single point with band energies, 6 runs (31 atoms, 40 k-points): from 10 s (bands at 1 k-point) to 57 s (bands at 244 k-points) on 16 vCPUs (AMD EPYC), summing to 3.5 min.", "BoltzTraP2, band interpolation and Boltzmann transport (31 atoms, 9 bands, 454 irreducible k-points): 9 s on 4 vCPUs (AMD EPYC).", "Together these used 57 vCPU-minutes."]}}